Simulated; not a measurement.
{"formula": "Yb2Pd2In", "space_group": "P4/mbm", "property": "electric field gradients and quadrupole couplings", "method": {"name": "r²SCAN", "program": "our DFT code", "known_error": "In our tests on 74 crystals, 83 quadrupole couplings of various elements lay typically 10% from the measured ones, and within 25% four times in five, though small ones can be far off."}, "notes": ["The gradients are for atoms at rest. Vzz is the tensor's principal value of largest size. A coupling is the size of eQVzz/h, for the isotope's tabulated quadrupole moment Q (Stone, IAEA, INDC(NDS)-0833, 2021).", "Spin–orbit coupling is left out, which can move the gradients at and beside Yb and In. In our tests it moved some heavy elements' by next to nothing, and Bi's in Bi₂Se₃ by over half.", "The gradient at Pd is what is left of large parts that cancel. In our repeats of gradients over 0.3 × 10²¹ V/m² that passed our other checks, our DFT code's and VASP's sizes differed by over a quarter at 3 of 36 sites of Pd and 12 of 55 of Pt.", "The remaining notes are on the crystal's structure and ground state.", "r²SCAN binds trivalent Yb too weakly, by about 0.6 eV for each Yb atom beyond its usual error, and divalent YbCl₂ by 0.4, in our tests against measurement. It also puts Yb's filled 4f levels too high, which narrows the gap of a compound of divalent Yb or closes it."], "caution": "Some of these results are doubtful; see the notes after them.", "structure": {"cell": {"a": 7.497, "c": 3.875}, "sites": [["Yb", "4g", 0.1699, 0.6699, 0], ["Pd", "4h", 0.3684, 0.8684, 0.5], ["In", "2b", 0, 0, 0.5]], "relaxed_in": "r²SCAN", "starting_structure": "a calculated one from the Materials Project"}, "values": {"sites": {"Yb": {"Vzz_1e21_V_per_m2": null}, "Pd": {"Vzz_1e21_V_per_m2": 9.63, "asymmetry": 0.22, "isotope": "105Pd", "quadrupole_coupling_size_MHz": 154, "highest_NQR_line_MHz": 45.6}, "In": {"Vzz_1e21_V_per_m2": 9.21, "asymmetry": 0.0, "Vzz_axis": "along c", "isotope": "115In", "quadrupole_coupling_size_MHz": 172, "highest_NQR_line_MHz": 28.7}}}, "ground_state": {"method": "r²SCAN", "program": "our DFT code", "energy_above_hull_meV_per_atom": 3, "magnetic_order": "none"}, "notes_on_the_results": {"notes": ["In 10²¹ V/m², Vzz comes out as +7.98 (asymmetry 0.60) at Yb. That isn't given as a value, since the f shell may be partly filled, and this calculation can't be relied on for which of its orbitals are filled.", "By Löwdin's projections, In's p orbital along the axis of Vzz holds 0.63 electrons, and the two across it 0.73 each on average. These counts move charge from anions to cations, so they compare only between sites with like neighbours, and to about 0.03 electron. In our tests an imbalance of under 0.2 electron followed the gradient poorly.", "At Pd, a coarser mesh of k-points may change the gradient by up to a quarter, or by 0.04 × 10²¹ V/m² where it is small.", "The remaining notes are on the crystal's structure and ground state.", "Spin–orbit coupling takes the ground state's density of states at the Fermi level from 0.82 to 3.12 per eV per atom. So large a change may come from a sharp peak, and is then unreliable."]}, "run_times": {"this_property": ["Our DFT code, r²SCAN single point with electric field gradients, 2 runs (10 atoms): 26 s (882 k-points) and 36 s (1,792 k-points) on 16 vCPUs (AMD EPYC).", "Our DFT code, r²SCAN single point (10 atoms, 400 k-points): 52 s on 4 vCPUs (AMD EPYC).", "Together these used 20 vCPU-minutes."]}}